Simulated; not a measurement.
{"formula": "C12H9Cl4N2O2", "space_group": "P-1", "property": "Bader charges", "method": {"name": "r²SCAN+rVV10, with Bader's analysis of the density", "program": "our DFT code", "known_error": "In our tests on over 100 crystals, our DFT code's and VASP's mean charges of an element differed by 0.01 e in the median, and by about 0.3 e at most, in perchlorates, where our DFT code's match a calculation with all the electrons."}, "notes": ["Sites are numbered by element in the order of the structure's list, and are given only where an element's atoms differ by 0.05 e or more.", "A Bader charge is not an oxidation state: in a salt it's usually smaller, and in an alloy it also counts how the atoms share the space.", "Our own script averages the atoms' charges, and gives any maximum of the density on a bond between two like atoms of a non-metal or metalloid to those atoms."], "caution": "The crystal's structure or ground state is in some doubt; see the notes after the results.", "values": {"mean_charges_e": {"C": 0.35, "H": 0.19, "O": -1.2, "N": -1.34, "Cl": -0.22}, "charges_of_unlike_sites_e": {"C1": 0.02, "C2": 0.48, "C3": 0.46, "C4": -0.02, "C5": 0.58, "C6": 0.27, "C7": 0.09, "C8": 1.01, "C9": 0.11, "C10": 0.09, "C11": 1.01, "C12": 0.1, "H1": 0.1, "H2": 0.14, "H3": 0.08, "H4": 0.13, "H5": 0.11, "H6": 0.14, "H7": 0.49, "H8": 0.07, "H9": 0.5, "O1": -1.18, "O2": -1.23}, "mean_basin_volumes_Å3": {"C": 8.8, "H": 5.0, "O": 16.0, "N": 14.2, "Cl": 27.7}}, "structure": {"cell": {"a": 6.943, "b": 9.441, "c": 10.986, "alpha": 106.99, "beta": 89.33, "gamma": 109.43}, "sites": [["C", "2i", 0.0112, 0.1918, 0.4607], ["C", "2i", 0.0349, 0.5702, 0.3419], ["C", "2i", 0.1392, 0.2526, 0.573], ["C", "2i", 0.1433, 0.7515, 0.5534], ["C", "2i", 0.1747, 0.6325, 0.4511], ["C", "2i", 0.2487, 0.4376, 0.7867], ["C", "2i", 0.2649, 0.0595, 0.9769], ["C", "2i", 0.2812, 0.9087, 0.9731], ["C", "2i", 0.2945, 0.1803, 0.0881], ["C", "2i", 0.31, 0.8921, 0.0986], ["C", "2i", 0.3505, 0.1701, 0.2111], ["C", "2i", 0.3432, 0.0142, 0.2095], ["H", "2i", 0.0385, 0.1014, 0.3835], ["H", "2i", 0.0375, 0.4722, 0.2615], ["H", "2i", 0.1659, 0.3895, 0.8586], ["H", "2i", 0.2376, 0.7953, 0.6435], ["H", "2i", 0.2651, 0.2149, 0.5887], ["H", "2i", 0.29, 0.5652, 0.8176], ["H", "2i", 0.337, 0.4807, 0.3908], ["H", "2i", 0.384, 0.4039, 0.7701], ["H", "2i", 0.4289, 0.628, 0.5387], ["O", "2i", 0.2648, 0.8017, 0.8712], ["O", "2i", 0.3868, 0.2838, 0.3117], ["N", "2i", 0.1139, 0.371, 0.6671], ["N", "2i", 0.3299, 0.5786, 0.458], ["Cl", "2i", 0.1962, 0.0751, 0.8333], ["Cl", "2i", 0.2617, 0.353, 0.0884], ["Cl", "2i", 0.2883, 0.706, 0.1], ["Cl", "2i", 0.3659, 0.9862, 0.3562]], "relaxed_in": "r²SCAN+rVV10", "starting_structure": "a measured one from the Crystallography Open Database"}, "ground_state": {"method": "r²SCAN+rVV10", "program": "our DFT code", "energy_above_hull_meV_per_atom": 302, "magnetic_order": "none"}, "notes_on_the_results": {"notes": ["The remaining notes are on the crystal's structure and ground state.", "Its volume ends 5% smaller than in the measured structure from which it began. The calculation leaves out thermal and zero-point expansion.", "In our tests on crystals of molecules, so narrow a gap in r²SCAN+rVV10 was typically 25 to 40% narrower than HSE06's, which may itself be too narrow."]}, "run_times": {"this_property": ["Our DFT code, r²SCAN+rVV10 single point with Bader charges (58 atoms, 72 k-points): 52 s on 16 vCPUs (AMD EPYC)."]}}